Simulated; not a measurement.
{"formula": "CaSnN2", "space_group": "I-42d", "property": "band gap", "method": {"name": "HSE06, without phonons or spin–orbit coupling, but for the values that name the coupling", "program": "dft", "known_error": "In our tests on 150 semiconductors to which it gave 1 to 4 eV, HSE06 missed the measured gap by 0.3 eV on average, and was up to about 1 eV too narrow in ionic ones."}, "notes": ["The change that spin–orbit coupling makes to the gap is from HSE06 made self-consistent with it."], "values": {"band_gap_eV": 2.31, "gap_type": "direct", "valence_top_at": "Γ", "conduction_bottom_at": "Γ", "least_direct_gap_eV": 2.31, "band_gap_with_spin_orbit_eV": 2.32, "least_direct_gap_with_spin_orbit_eV": 2.32}, "measured": ["Measured on CaSnN2 (R-3m): band gap 2.3 eV (UV-vis diffuse reflectance)."], "structure": {"cell": {"a": 5.647, "c": 7.919}, "sites": [["Ca", "4a", 0, 0, 0], ["Sn", "4b", 0, 0, 0.5], ["N", "8d", 0.2964, 0.25, 0.125]], "relaxed_in": "r²SCAN", "starting_structure": "a calculated one from the Alexandria database"}, "ground_state": {"method": "r²SCAN", "program": "dft", "energy_above_hull_meV_per_atom": 48, "band_gap_eV": 1.71, "band_gap_with_spin_orbit_eV": 1.71, "magnetic_order": "none"}, "notes_on_the_results": {"notes": ["The remaining notes are on the crystal's structure and ground state.", "The crystal lies 48 meV per atom above another structure of this formula, one from Alexandria in space group R-3m."]}, "run_times": {"this_property": ["HSE06 single point with band energies (8 atoms, 75 k-points, bands at 2 k-points): 10 s on 16 vCPUs (AMD EPYC).", "HSE06 single point (8 atoms, 3×3×3 k-mesh): 9 s on 16 vCPUs (AMD EPYC).", "HSE06+SOC single point (8 atoms, 3×3×3 k-mesh): 29 s on 16 vCPUs (Intel Xeon).", "Together these used 13 vCPU-minutes."]}}